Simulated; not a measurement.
{"formula": "Mg2HgSe3", "space_group": "Cc", "property": "point defect", "of": {"defect": "interstitial Mg"}, "method": {"name": "r²SCAN+rVV10 supercell at one k-point, searched from several starting structures in PBEsol, corrected for its size, and set against HSE06's band edges", "program": "VASP 6.6.1, with our DFT code for the band edges and the permittivity, and pydefect 0.10.1 for the correction"}, "notes": ["Charges from +2 to 0 were calculated, in a supercell of 48 atoms whose images lie 11.2 Å apart. There, at one mean-value k-point, away from Γ, VASP relaxed six defect structures with PBEsol, and then, with r²SCAN+rVV10, the best at each charge that the defect held. A relaxation stops, often at its first step in the second functional, once it is predicted to gain under 4 meV more in the first or 8 meV in the second, and that gain is counted. One that runs out of steps may have up to 50 meV left. The size correction (after Kumagai and Oba) uses a static permittivity of 9.6 to 10.8 by axis.", "Only its likeliest places were calculated, so a lower one may have been missed. Only the nearest neighbours are listed, so longer bonds may be left out.", "The remaining notes are on the crystal's structure and ground state.", "The gap in r²SCAN+rVV10 is typically 20 to 30% too narrow, by our tests."], "caution": "Some of these results are doubtful; see the notes after them.", "structure": {"cell": {"a": 7.337, "b": 12.709, "c": 7.361, "beta": 109.6}, "sites": [["Mg", "4a", 0, 0.0821, 0], ["Mg", "4a", 0.0043, 0.2491, 0.5003], ["Hg", "4a", 0.0036, 0.4137, -0.0001], ["Se", "4a", 0.3707, 0.0876, 0.116], ["Se", "4a", 0.3745, 0.2571, 0.6309], ["Se", "4a", 0.3896, 0.4161, 0.1309]], "relaxed_in": "r²SCAN+rVV10", "starting_structure": "a calculated one from the Alexandria database"}, "values": {"host_band_gap_eV": 2.2, "stable_charges": [2, 1], "further_charges_may_be_stable": true, "transition_levels": [{"charges": "+2/+1", "above_valence_band_eV": null, "below_conduction_band_eV": null}], "formation_energy_with_fermi_level_at_valence_band_top_eV": {"+2": -1.11, "+1": null}, "formation_energy_with_fermi_level_in_mid_gap_eV": 1.09, "growth_for_these_energies": {"favours_the_defect": "most", "chemical_potentials_from_elements_at_0_K_eV": {"Mg": -2.44}, "in_equilibrium_with": ["the phases into which the crystal would decompose, in its place", "elemental Hg", "solid HgSe from the Materials Project", "solid MgSe from the Materials Project"]}, "opposite_growth": {"chemical_potentials_from_elements_at_0_K_eV": {"Mg": -2.88}, "in_equilibrium_with": ["the phases into which the crystal would decompose, in its place", "solid MgSe from the Materials Project", "solid MgSe₂ from the Materials Project"], "adds_to_formation_energy_eV": 0.44}, "unpaired_electrons": {"+2": 0, "+1": 1}}, "ground_state": {"method": "r²SCAN+rVV10", "program": "our DFT code", "energy_above_hull_meV_per_atom": 33, "magnetic_order": "none"}, "notes_on_the_results": {"notes": ["Aligned by the mean electrostatic potential, HSE06's valence-band top lies 0.30 eV below r²SCAN+rVV10's, and its conduction-band bottom 0.18 eV above r²SCAN+rVV10's, whose gap is 1.72 eV with the supercell's settings. These values leave out spin–orbit coupling, which narrows the ground state's gap by 0.10 eV. Unless it is said below, a deep level stays put while those edges move, so its depth changes by that edge's shift.", "It isn't known whether the defect can turn negative.", "At a charge of +2, it has 4 Se at 2.52 to 2.57 Å. At a charge of +1 the defect has the localised electron. 35% of its orbital is on one Hg, with 51% in all on four Se nearby. The Hg's 4 bonds to Se, of 2.58 to 2.90 Å, lengthen by between 0.14 and 0.32 Å.", "These energies put the crystal 33 meV per atom above its competing phases of other formulas, so it is taken as level with them, which narrows the chemical potentials' range or fixes them. From its element at 0 K, whatever else that would form, it costs 2.44 eV less.", "The following capture's numbers are only for information, and aren't settled, since the energy of one of its two charges isn't. At a charge of +1 the defect can capture a hole from the valence-band top, which frees 1.84 eV. The atoms then move, by 6.8 amu^½ Å in mass-weighted distance, and give 0.74 eV to phonons, so the emission peaks at 1.09 eV. Of that relaxation, 0.13 eV is the correction for the cell's size, mostly for the ions' polarisation beyond it. The motion and its forces are only those within the cell. By the forces that set off that motion, the phonons' mean energy is 20 meV, and so the Huang–Rhys factor is 38. That makes the band 0.29 eV wide at half its height in the cold, and 0.47 eV at 300 K. The two states' parabolas cross 0.40 eV up, which is the classical barrier to capture without light. Any error in HSE06's gap passes into these energies.", "At a charge of +1 the electron is loosely trapped. In our tests such ones came out up to 1.1 eV deeper than in HSE06, so that charge's energy and levels aren't settled. Whether a charge more negative than +1 is stable isn't known, since that turns on an energy that this method can't give.", "These numbers aren't settled, and are only for information. With the Fermi level at the valence-band top, the formation energy came out at 0.73 eV at a charge of +1 and 2.90 eV or less at 0. A bound isn't a run's energy, but that of the next charge with a weakly bound carrier added. A localised carrier's energy is from an orbital of the distorted cell without it, and moves with its band edge from r²SCAN to HSE06. Counted from the valence-band top, the runs put the level (+2/+1) at 1.84 eV.", "With the Fermi level less than 0.55 eV above the valence-band top its energy is below zero, so it would form until it had pushed the Fermi level back."], "on_the_method": {"known_error": "This sort of defect wasn't checked systematically, but donors' levels deeper than 0.1 eV were 0.4 eV from measured ones on average, and anion vacancies' 0.6 eV; formation energies were 0.5 eV off for Schottky and Frenkel pairs, nearly all in halides, and a like calculation of neutral oxygen vacancies was 0.8 eV off."}}, "run_times": {"this_property": ["Our DFT code, r²SCAN single point, 2 runs (12 atoms): 9 s (3×3×3 k-mesh) and 46 s (5×5×5 k-mesh) on 4 vCPUs.", "Our DFT code, r²SCAN single point with band energies, 2 runs (12 atoms, 3×3×3 k-mesh): 12 s (bands at 13 k-points) and 52 s (bands at 78 k-points) on 4 vCPUs.", "Our DFT code, HSE06 single point with band energies (12 atoms, 3×3×3 k-mesh, bands at 2 k-points): 83 s on 16 vCPUs (AMD EPYC).", "Our DFT code, r²SCAN single point with band energies (12 atoms, 4×4×4 k-mesh, bands at 4 k-points): 14 s on 4 vCPUs (AMD EPYC 9R45).", "Our DFT code, r²SCAN DFPT Γ-point phonons, permittivity and Born charges with their ground state (12 atoms, 60 k-points, further k-points of its own for the field's response): 4.9 min on 4 vCPUs (AMD EPYC 9R45).", "pydefect, finite-size charge corrections, 9 runs: 2 to 4 s each on 4 vCPUs (AMD EPYC), summing to 23 s.", "Its runs, timed or not, include those on the perfect crystal, and any on an element, but not those behind its hull of competing phases."]}}